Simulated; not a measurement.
{"series": "Dopants on 1.39% of the Ga sites of GaN (6.1×10²⁰ cm⁻³)", "what_changes": "the dopant", "about": "These values are gathered from the members' own records, and the series may have further members that aren't given here. A pair of members is compared in the methods that have both. The methods disagree on it if two put it in opposite orders, each by more than any stated margin, and it's otherwise too close to tell if one is within that margin. Signs are counted likewise. A percentage is null where the mean size is within the margin. Agreement between methods doesn't show that they're right.", "quantities": [{"quantity": "free electrons for each dopant, with holes negative", "methods_and_checks": ["Plane-wave PAW calculations in VASP 6.6.1 (our patched build) of ordered supercells with the undoped lattice, on r²SCAN's structures (with rVV10 in a layered host), with no spin–orbit coupling. Our own script unfolds their bands onto the host's."], "agreement": {"margin": 0.15, "all methods": {"on_each_pair's_order": {"agree": 79, "disagree": 0, "too_close_to_tell": 41}}, "LAK against TASK": {"on_each_pair's_order": {"agree": 79, "disagree": 0, "too_close_to_tell": 41}, "mean_difference": 0.0, "mean_absolute_difference_as_percent_of_the_mean_size": 0.0}, "r²SCAN against TASK": {"on_each_pair's_order": {"agree": 71, "disagree": 0, "too_close_to_tell": 34}, "mean_difference": 0.0113, "mean_absolute_difference_as_percent_of_the_mean_size": 2.1}}}, {"quantity": "the change in the gap between the host's band edges, at the undoped lattice, in eV", "methods_and_checks": ["Plane-wave PAW calculations in VASP 6.6.1 (our patched build) of ordered supercells with the undoped lattice, on r²SCAN's structures (with rVV10 in a layered host), with no spin–orbit coupling. Our own script unfolds their bands onto the host's. None of these functionals has the carriers' dynamical screening, which narrows a real doped crystal's gap, and only the hybrid has part of their exchange. The gap's narrowing by carriers missed our check: for Si in β-Ga₂O₃ and Zn in GaAs, HSE06 gave only about 12% of that inferred from measurements, and the meta-GGAs about 5%. For 11 isovalent dopants in tetrahedral hosts and In₂O₃, HSE06's change of gap, with the lattice free, always had the measured sign, and a median error of 0.02 eV, or 18% (15 to 34% in the meta-GGAs). It missed our check on the differences between one host's dopants. The array's shape matters. For 147 dopants in two shapes of cell, scaled to one concentration, r²SCAN's change of gap differed by a median of 0.012 eV (28% of it), and for one in ten by over 0.04 eV, or more than its own size. The edges are the host's own, at Γ and at Γ, and each is the mean of any states that the dopant splits, at one k-point of the cell. Its own states, a split-off one or another valley may lie further into the gap."], "agreement": {"margin": 0.01, "all methods": {"on_each_pair's_order": {"agree": 90, "disagree": 0, "too_close_to_tell": 15}}, "TASK against r²SCAN": {"on_each_pair's_order": {"agree": 91, "disagree": 0, "too_close_to_tell": 14}, "mean_difference": -0.00573, "mean_absolute_difference_as_percent_of_the_mean_size": 17.9}, "LAK against r²SCAN": {"on_each_pair's_order": {"agree": 93, "disagree": 0, "too_close_to_tell": 12}, "mean_difference": -0.00213, "mean_absolute_difference_as_percent_of_the_mean_size": 5.7}}}, {"quantity": "the change in the gap once the lattice is free, in eV", "methods_and_checks": ["Plane-wave PAW calculations in VASP 6.6.1 (our patched build) of ordered supercells with the undoped lattice, on r²SCAN's structures (with rVV10 in a layered host), with no spin–orbit coupling. Our own script unfolds their bands onto the host's. None of these functionals has the carriers' dynamical screening, which narrows a real doped crystal's gap, and only the hybrid has part of their exchange. The gap's narrowing by carriers missed our check: for Si in β-Ga₂O₃ and Zn in GaAs, HSE06 gave only about 12% of that inferred from measurements, and the meta-GGAs about 5%. For 11 isovalent dopants in tetrahedral hosts and In₂O₃, HSE06's change of gap, with the lattice free, always had the measured sign, and a median error of 0.02 eV, or 18% (15 to 34% in the meta-GGAs). It missed our check on the differences between one host's dopants. The array's shape matters. For 147 dopants in two shapes of cell, scaled to one concentration, r²SCAN's change of gap differed by a median of 0.012 eV (28% of it), and for one in ten by over 0.04 eV, or more than its own size. The edges are the host's own, at Γ and at Γ, and each is the mean of any states that the dopant splits, at one k-point of the cell. Its own states, a split-off one or another valley may lie further into the gap. To that is added the undoped host's change of gap, in r²SCAN, under the strain that would free the doped cell."], "agreement": {"margin": 0.01, "all methods": {"on_each_pair's_order": {"agree": 88, "disagree": 0, "too_close_to_tell": 17}}, "TASK against r²SCAN": {"on_each_pair's_order": {"agree": 89, "disagree": 0, "too_close_to_tell": 16}, "mean_difference": -0.0058, "mean_absolute_difference_as_percent_of_the_mean_size": 17.4}, "LAK against r²SCAN": {"on_each_pair's_order": {"agree": 91, "disagree": 0, "too_close_to_tell": 14}, "mean_difference": -0.00227, "mean_absolute_difference_as_percent_of_the_mean_size": 6.0}}}, {"quantity": "the Fermi level's depth into the valence band, in eV", "methods_and_checks": ["Plane-wave PAW calculations in VASP 6.6.1 (our patched build) of ordered supercells with the undoped lattice, on r²SCAN's structures (with rVV10 in a layered host), with no spin–orbit coupling. Our own script unfolds their bands onto the host's. The rise of the absorption edge, or of the Fermi level over the valence edge, missed our check: for 10 donors in oxides and GaN, HSE06's was always above the measured one, by a median of 0.24 eV, or 82%, and the meta-GGAs' by 0.23 to 0.29 eV. It had the right order in 39 of the 41 pairs of one lab's samples that differ by over 0.05 eV. Between two shapes of cell, for 120 donors and acceptors in r²SCAN, the dopant's effect on the Fermi level differed by a median of 0.006 eV (2% of its depth), and for one in ten by over 0.04 eV (9%). Its effect on the mass differed by under 4% of the mass for nine in ten."], "agreement": {"margin": 0.03, "all methods": {"on_each_pair's_order": {"agree": 0, "disagree": 0, "too_close_to_tell": 3}}, "TASK against r²SCAN": {"on_each_pair's_order": {"agree": 0, "disagree": 0, "too_close_to_tell": 3}, "mean_difference": 0.001, "mean_absolute_difference_as_percent_of_the_mean_size": 1.2}, "LAK against r²SCAN": {"on_each_pair's_order": {"agree": 0, "disagree": 0, "too_close_to_tell": 3}, "mean_difference": -0.00167, "mean_absolute_difference_as_percent_of_the_mean_size": 2.0}}}, {"quantity": "the holes' optical mass, in free electron masses", "methods_and_checks": ["Plane-wave PAW calculations in VASP 6.6.1 (our patched build) of ordered supercells with the undoped lattice, on r²SCAN's structures (with rVV10 in a layered host), with no spin–orbit coupling. Our own script unfolds their bands onto the host's. The masses missed our check against measured plasma energies: for 10 pairs of host and dopant, HSE06's median error was 32%, and the meta-GGAs' 19 to 34%. In HSE06, Mo in In₂O₃ got no mass, and counts as a miss. P in Ge was within 1%, Sn in In₂O₃ about 10% too light, C in GaAs 45% too heavy, and Nb in SrTiO₃ 65% too light. Two labs' masses for Al in ZnO themselves differ by a factor of 1.8. Between two shapes of cell, for 120 donors and acceptors in r²SCAN, the dopant's effect on the Fermi level differed by a median of 0.006 eV (2% of its depth), and for one in ten by over 0.04 eV (9%). Its effect on the mass differed by under 4% of the mass for nine in ten."], "agreement": {"margin": 0.1, "all methods": {"on_each_pair's_order": {"agree": 2, "disagree": 0, "too_close_to_tell": 1}}, "TASK against r²SCAN": {"on_each_pair's_order": {"agree": 2, "disagree": 0, "too_close_to_tell": 1}, "mean_difference": -0.0433, "mean_absolute_difference_as_percent_of_the_mean_size": 2.7}, "LAK against r²SCAN": {"on_each_pair's_order": {"agree": 2, "disagree": 0, "too_close_to_tell": 1}, "mean_difference": 0.03, "mean_absolute_difference_as_percent_of_the_mean_size": 1.9}}}, {"quantity": "the holes' optical mass over that of the undoped host's rigid bands with as many, less one, in %", "methods_and_checks": ["Plane-wave PAW calculations in VASP 6.6.1 (our patched build) of ordered supercells with the undoped lattice, on r²SCAN's structures (with rVV10 in a layered host), with no spin–orbit coupling. Our own script unfolds their bands onto the host's. Between two shapes of cell, for 120 donors and acceptors in r²SCAN, the dopant's effect on the Fermi level differed by a median of 0.006 eV (2% of its depth), and for one in ten by over 0.04 eV (9%). Its effect on the mass differed by under 4% of the mass for nine in ten."], "agreement": {"margin": 8.0, "all methods": {"on_each_pair's_order": {"agree": 1, "disagree": 0, "too_close_to_tell": 2}}, "TASK against r²SCAN": {"on_each_pair's_order": {"agree": 1, "disagree": 0, "too_close_to_tell": 2}, "mean_difference": 0.333, "mean_absolute_difference_as_percent_of_the_mean_size": 3.8}, "LAK against r²SCAN": {"on_each_pair's_order": {"agree": 1, "disagree": 0, "too_close_to_tell": 2}, "mean_difference": 0.667, "mean_absolute_difference_as_percent_of_the_mean_size": 7.7}}}, {"quantity": "the rise of the vertical absorption edge with holes, at the undoped lattice, in eV", "methods_and_checks": ["Plane-wave PAW calculations in VASP 6.6.1 (our patched build) of ordered supercells with the undoped lattice, on r²SCAN's structures (with rVV10 in a layered host), with no spin–orbit coupling. Our own script unfolds their bands onto the host's. None of these functionals has the carriers' dynamical screening, which narrows a real doped crystal's gap, and only the hybrid has part of their exchange. The rise of the absorption edge, or of the Fermi level over the valence edge, missed our check: for 10 donors in oxides and GaN, HSE06's was always above the measured one, by a median of 0.24 eV, or 82%, and the meta-GGAs' by 0.23 to 0.29 eV. It had the right order in 39 of the 41 pairs of one lab's samples that differ by over 0.05 eV."], "agreement": {"margin": 0.03, "all methods": {"on_each_pair's_order": {"agree": 2, "disagree": 0, "too_close_to_tell": 1}}, "TASK against r²SCAN": {"on_each_pair's_order": {"agree": 2, "disagree": 0, "too_close_to_tell": 1}, "mean_difference": -0.00133, "mean_absolute_difference_as_percent_of_the_mean_size": 3.8}, "LAK against r²SCAN": {"on_each_pair's_order": {"agree": 2, "disagree": 0, "too_close_to_tell": 1}, "mean_difference": -0.00867, "mean_absolute_difference_as_percent_of_the_mean_size": 7.1}}}, {"quantity": "the lattice's mean linear strain over the dopants' density, in Å³", "methods_and_checks": [{"for": ["Be", "B", "Mg", "Al", "Si", "Ca", "Sc", "Cr", "Zn", "Ge", "Y", "Zr", "Cd", "In", "Sn", "Hf", "Hg", "Pb"], "about": "r²SCAN in VASP 6.6.1 (our patched build): the stress of an ordered supercell, relaxed at the undoped lattice, over the host's stiffness. Against measured lattices, for 17 dopants in Si, Ge, diamond, GaAs, GaSb and two oxides, the median error in the strain over the dopants' density was 0.25 Å³, or 9%, with every sign right, which passed our check. In those oxides, Nb's in SrTiO₃ was 1% too large, and Sn's in In₂O₃ 37% too small. It has no layered host."}, {"for": ["Ti"], "about": "r²SCAN in VASP 6.6.1 (our patched build): the stress of an ordered supercell, relaxed at the undoped lattice, over the host's stiffness. Against measured lattices, for 17 dopants in Si, Ge, diamond, GaAs, GaSb and two oxides, the median error in the strain over the dopants' density was 0.25 Å³, or 9%, with every sign right, which passed our check. In those oxides, Nb's in SrTiO₃ was 1% too large, and Sn's in In₂O₃ 37% too small. It has no layered host. "}]}, {"quantity": "the scattering potential for holes, in eV Å³", "methods_and_checks": ["Plane-wave PAW calculations in VASP 6.6.1 (our patched build) of ordered supercells with the undoped lattice, on r²SCAN's structures (with rVV10 in a layered host), with no spin–orbit coupling. Our own script unfolds their bands onto the host's. The array folds host states near the valence edge onto each other, and the dopant's self-consistent potential mixes them. The scattering potential is the root-mean-square matrix element between those that first become nearly level, about 0.08 eV from the edge and 0.40 Å⁻¹ apart, times the cell's volume. Where a second band is nearly level at the same wavevector, the mean includes the element with it too, which may be zero by symmetry. In the Born approximation the rate of scattering between them goes as its square. It isn't a mobility, and says nothing of scattering between other states. It's left out where the dopant mixes them strongly with further levels. It hasn't been checked against measurements."], "agreement": {"margin": 10.0, "all methods": {"on_each_pair's_order": {"agree": 2, "disagree": 0, "too_close_to_tell": 1}}, "TASK against r²SCAN": {"on_each_pair's_order": {"agree": 2, "disagree": 0, "too_close_to_tell": 1}, "mean_difference": 2.33, "mean_absolute_difference_as_percent_of_the_mean_size": 4.3}, "LAK against r²SCAN": {"on_each_pair's_order": {"agree": 2, "disagree": 0, "too_close_to_tell": 1}, "mean_difference": 1.33, "mean_absolute_difference_as_percent_of_the_mean_size": 2.5}}}, {"quantity": "the gap between the cell's own filled and empty bands, at the undoped lattice, in eV", "methods_and_checks": ["Plane-wave PAW calculations in VASP 6.6.1 (our patched build) of ordered supercells with the undoped lattice, on r²SCAN's structures (with rVV10 in a layered host), with no spin–orbit coupling. Our own script unfolds their bands onto the host's. It's over the k-points that were run, and counts the dopant's own bands. It's negative where they overlap, and isn't given where the carriers are clearly free or a band is partly filled. "], "agreement": {"margin": 0.01, "all methods": {"on_each_pair's_order": {"agree": 19, "disagree": 0, "too_close_to_tell": 2}}, "TASK against r²SCAN": {"on_each_pair's_order": {"agree": 19, "disagree": 0, "too_close_to_tell": 2}, "mean_difference": 0.537, "mean_absolute_difference_as_percent_of_the_mean_size": 30.3}, "LAK against r²SCAN": {"on_each_pair's_order": {"agree": 19, "disagree": 0, "too_close_to_tell": 2}, "mean_difference": 0.376, "mean_absolute_difference_as_percent_of_the_mean_size": 21.2}}}, {"quantity": "the scattering potential for electrons, in eV Å³", "methods_and_checks": ["Plane-wave PAW calculations in VASP 6.6.1 (our patched build) of ordered supercells with the undoped lattice, on r²SCAN's structures (with rVV10 in a layered host), with no spin–orbit coupling. Our own script unfolds their bands onto the host's. The array folds host states near the conduction edge onto each other, and the dopant's self-consistent potential mixes them. The scattering potential is the root-mean-square matrix element between those that first become nearly level, about 0.65 eV from the edge and 0.40 Å⁻¹ apart, times the cell's volume. Where a second band is nearly level at the same wavevector, the mean includes the element with it too, which may be zero by symmetry. In the Born approximation the rate of scattering between them goes as its square. It isn't a mobility, and says nothing of scattering between other states. It's left out where the dopant mixes them strongly with further levels. It hasn't been checked against measurements."], "agreement": {"margin": 10.0, "all methods": {"on_each_pair's_order": {"agree": 38, "disagree": 0, "too_close_to_tell": 28}}, "LAK against TASK": {"on_each_pair's_order": {"agree": 41, "disagree": 0, "too_close_to_tell": 25}, "mean_difference": -2.83, "mean_absolute_difference_as_percent_of_the_mean_size": 7.3}, "r²SCAN against TASK": {"on_each_pair's_order": {"agree": 34, "disagree": 0, "too_close_to_tell": 21}, "mean_difference": -9.0, "mean_absolute_difference_as_percent_of_the_mean_size": 14.2}}}, {"quantity": "the Fermi level's depth into the conduction band, in eV", "methods_and_checks": ["Plane-wave PAW calculations in VASP 6.6.1 (our patched build) of ordered supercells with the undoped lattice, on r²SCAN's structures (with rVV10 in a layered host), with no spin–orbit coupling. Our own script unfolds their bands onto the host's. The rise of the absorption edge, or of the Fermi level over the valence edge, missed our check: for 10 donors in oxides and GaN, HSE06's was always above the measured one, by a median of 0.24 eV, or 82%, and the meta-GGAs' by 0.23 to 0.29 eV. It had the right order in 39 of the 41 pairs of one lab's samples that differ by over 0.05 eV. Between two shapes of cell, for 120 donors and acceptors in r²SCAN, the dopant's effect on the Fermi level differed by a median of 0.006 eV (2% of its depth), and for one in ten by over 0.04 eV (9%). Its effect on the mass differed by under 4% of the mass for nine in ten."], "agreement": {"margin": 0.03, "all methods": {"on_each_pair's_order": {"agree": 7, "disagree": 0, "too_close_to_tell": 8}}, "TASK against r²SCAN": {"on_each_pair's_order": {"agree": 7, "disagree": 0, "too_close_to_tell": 8}, "mean_difference": -0.0583, "mean_absolute_difference_as_percent_of_the_mean_size": 6.7}, "LAK against r²SCAN": {"on_each_pair's_order": {"agree": 7, "disagree": 0, "too_close_to_tell": 8}, "mean_difference": -0.0685, "mean_absolute_difference_as_percent_of_the_mean_size": 7.8}}}, {"quantity": "the electrons' optical mass, in free electron masses", "methods_and_checks": ["Plane-wave PAW calculations in VASP 6.6.1 (our patched build) of ordered supercells with the undoped lattice, on r²SCAN's structures (with rVV10 in a layered host), with no spin–orbit coupling. Our own script unfolds their bands onto the host's. The masses missed our check against measured plasma energies: for 10 pairs of host and dopant, HSE06's median error was 32%, and the meta-GGAs' 19 to 34%. In HSE06, Mo in In₂O₃ got no mass, and counts as a miss. P in Ge was within 1%, Sn in In₂O₃ about 10% too light, C in GaAs 45% too heavy, and Nb in SrTiO₃ 65% too light. Two labs' masses for Al in ZnO themselves differ by a factor of 1.8. Between two shapes of cell, for 120 donors and acceptors in r²SCAN, the dopant's effect on the Fermi level differed by a median of 0.006 eV (2% of its depth), and for one in ten by over 0.04 eV (9%). Its effect on the mass differed by under 4% of the mass for nine in ten."], "agreement": {"margin": 0.03, "all methods": {"on_each_pair's_order": {"agree": 0, "disagree": 0, "too_close_to_tell": 10}}, "TASK against r²SCAN": {"on_each_pair's_order": {"agree": 0, "disagree": 0, "too_close_to_tell": 10}, "mean_difference": -0.0054, "mean_absolute_difference_as_percent_of_the_mean_size": 1.6}, "LAK against r²SCAN": {"on_each_pair's_order": {"agree": 0, "disagree": 0, "too_close_to_tell": 10}, "mean_difference": 0.0034, "mean_absolute_difference_as_percent_of_the_mean_size": 0.9}}}, {"quantity": "the electrons' optical mass over that of the undoped host's rigid bands with as many, less one, in %", "methods_and_checks": ["Plane-wave PAW calculations in VASP 6.6.1 (our patched build) of ordered supercells with the undoped lattice, on r²SCAN's structures (with rVV10 in a layered host), with no spin–orbit coupling. Our own script unfolds their bands onto the host's. Between two shapes of cell, for 120 donors and acceptors in r²SCAN, the dopant's effect on the Fermi level differed by a median of 0.006 eV (2% of its depth), and for one in ten by over 0.04 eV (9%). Its effect on the mass differed by under 4% of the mass for nine in ten."], "agreement": {"margin": 8.0, "all methods": {"on_each_pair's_order": {"agree": 0, "disagree": 0, "too_close_to_tell": 10}}, "TASK against r²SCAN": {"on_each_pair's_order": {"agree": 0, "disagree": 0, "too_close_to_tell": 10}, "mean_difference": 0.6, "mean_absolute_difference_as_percent_of_the_mean_size": null}, "LAK against r²SCAN": {"on_each_pair's_order": {"agree": 0, "disagree": 0, "too_close_to_tell": 10}, "mean_difference": 0.0, "mean_absolute_difference_as_percent_of_the_mean_size": null}}}, {"quantity": "the rise of the vertical absorption edge with electrons, at the undoped lattice, in eV", "methods_and_checks": ["Plane-wave PAW calculations in VASP 6.6.1 (our patched build) of ordered supercells with the undoped lattice, on r²SCAN's structures (with rVV10 in a layered host), with no spin–orbit coupling. Our own script unfolds their bands onto the host's. None of these functionals has the carriers' dynamical screening, which narrows a real doped crystal's gap, and only the hybrid has part of their exchange. The rise of the absorption edge, or of the Fermi level over the valence edge, missed our check: for 10 donors in oxides and GaN, HSE06's was always above the measured one, by a median of 0.24 eV, or 82%, and the meta-GGAs' by 0.23 to 0.29 eV. It had the right order in 39 of the 41 pairs of one lab's samples that differ by over 0.05 eV."], "agreement": {"margin": 0.03, "all methods": {"on_each_pair's_order": {"agree": 11, "disagree": 0, "too_close_to_tell": 4}}, "TASK against r²SCAN": {"on_each_pair's_order": {"agree": 11, "disagree": 0, "too_close_to_tell": 4}, "mean_difference": -0.0718, "mean_absolute_difference_as_percent_of_the_mean_size": 7.3}, "LAK against r²SCAN": {"on_each_pair's_order": {"agree": 11, "disagree": 0, "too_close_to_tell": 4}, "mean_difference": -0.075, "mean_absolute_difference_as_percent_of_the_mean_size": 7.6}}}]}